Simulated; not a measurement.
{"formula": "Au4In2SnSb", "space_group": "Fmmm", "property": "Bader charges", "method": {"name": "r²SCAN, with Bader's analysis of the density", "program": "our DFT code", "known_error": "In our tests on over 100 crystals, our DFT code's and VASP's mean charges of an element differed by 0.01 e in the median, and by about 0.3 e at most, in perchlorates, where our DFT code's match a calculation with all the electrons."}, "notes": ["Sites are numbered by element in the order of the structure's list, and are given only where an element's atoms differ by 0.05 e or more.", "A Bader charge is not an oxidation state: in a salt it's usually smaller, and in an alloy it also counts how the atoms share the space.", "Our own script averages the atoms' charges, and gives any maximum of the density on a bond between two like atoms of a non-metal or metalloid to those atoms.", "Electrons between the atoms, as in an electride, count as an atom's unless the density has a maximum there.", "The values leave out spin–orbit coupling."], "structure": {"cell": {"a": 7.723, "b": 8.337, "c": 11.41}, "sites": [["Au", "8e", 0.25, 0.25, 0], ["Au", "8i", 0, 0, 0.2473], ["In", "8f", 0.25, 0.25, 0.25], ["Sn", "4a", 0, 0, 0], ["Sb", "4b", 0, 0, 0.5]], "relaxed_in": "r²SCAN", "starting_structure": "a calculated one from the Alexandria database"}, "values": {"mean_charges_e": {"Au": -0.72, "In": 0.78, "Sn": 0.79, "Sb": 0.52}, "charges_of_unlike_sites_e": {"Au1": -0.69, "Au2": -0.74}, "mean_basin_volumes_Å3": {"Au": 25.6, "In": 19.1, "Sn": 20.3, "Sb": 22.8}}, "ground_state": {"method": "r²SCAN", "program": "our DFT code", "energy_above_hull_meV_per_atom": 50, "magnetic_order": "none"}, "run_times": {"this_property": ["Our DFT code, r²SCAN single point with Bader charges (8 atoms, 576 k-points): 39 s on 4 vCPUs (AMD EPYC)."]}}